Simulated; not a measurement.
{"film": "amorphous In–Ga–Zn oxide (In:Ga:Zn = 1:1:2)", "defect": "an oxygen vacancy", "method": "Plane-wave PAW DFT in VASP 6.6.1, with the potentials In_d, Ga_d_GW, Zn, O and H, at 450 eV, in a periodic amorphous cell of about 72 metal atoms, made self-consistent at the one k-point (¼, ¼, ¼). Each run begins with a rough one in PBEsol, which in a charged cell gives a BRMIX warning, as it starts from neutral atoms. Every run is a single point at a structure that r²SCAN relaxed in our DFT code, in a cell that a learned potential had quenched. A defect's structure is a minimum from a search about one site. It needn't be the lowest there, nor its charge the stable one. The cell has one defect for about 100 O, and a uniform background cancels any charge. Its O are matched to the perfect film's by the least movement, which also names any vacant site, and a distance from the defect is from the nearest of that site and its H. r²SCAN and LAK are meta-GGAs, and HSE06 is a screened hybrid. A shift is a core electron's binding energy, as XPS sees it, less its element's mean in the perfect cell. An initial-state shift has no hole, and is that of the depth of r²SCAN's 1s level, for the metals too. A shift with the hole comes from the cost in total energy of taking an electron from one atom's O 1s, In 3d, Ga 2p or Zn 2p shell and out of the cell, while the valence electrons relax, without spin, and the atoms and the other core electrons are held. That cost less the 1s level's depth is set against its mean over eight O, or two atoms of that metal, drawn at random from the perfect cell, and the difference is added to the initial-state shift. A defect's cell is aligned with the perfect one on the levels of the half of the atoms that lie furthest from the defect. The atoms described are any hydroxyl's O, the nearest metal to any H on metal and, where electrons are trapped, the nearby metal or pair of metals whose spheres gain most s electrons in r²SCAN. Beside an H, those must also match the metals that hold the electrons in our DFT code. If that leaves no O or no metal, the most changed one is added, which is that within 4 Å whose 1s level the defect moves most, up or down. In, Ga and Zn count as bonded to O within 2.65, 2.35 and 2.5 Å, and to H within 2.45, 2.2 and 2.25, and H to O within 1.3.", "film's_making": "The film is modelled by 8 cubic, periodic and stoichiometric cells of 162 atoms, with no surface and no hydrogen of their own. A learned potential cooled each from a melt, at 30 K/ps from 1,900 to 700 K, at no pressure. Most compositions were cooled more slowly, but those like this one then tend to crystallise. r²SCAN relaxed the cells to zero pressure, though a cube keeps a shear stress of about 1 GPa, and aged them: it put a vacancy (neutral, and +2) or a proton at each O, or a hydride beside each metal atom, relaxed, undid that and relaxed again, and kept any form that was over 0.04 eV lower with no O–O or metal–metal bond. A wider search can still find lower ones. A sputtered or ALD film isn't made so, and its structure may differ.", "known_errors": "An initial-state shift can have the wrong sign beside a defect: in our first 450 or so defects, r²SCAN's hole added 0.4 to 1.0 eV at a hydroxyl, and took 0.3 to 1.0 eV from a metal with trapped electrons, 0.2 ± 0.1 from a hydride's metal and 0.1 ± 0.2 from an O beside a vacancy. Beside a charged defect that was alone, with no free carriers, the shifts would be roughly 0.2 eV higher for each positive charge and lower for each negative one, which can be 100% of them, and that isn't added. The few drawn atoms leave the zero of the shifts with a hole unsure by about 0.04 eV, or 8% of a shift of 0.5 eV. In five defects' cells, a cutoff of 600 eV or four k-points moved r²SCAN's shifts by at most 0.01 eV, or 2% of their mean size. Between gases, such shifts were within about 5% of those of PySCF with all electrons, though each metal had only two or three gases. No larger cell was tried, and no second code has repeated a film.", "lab_check": "Against hydroxyls' measured O 1s shifts in eight crystalline hydroxides and oxyhydroxides, r²SCAN's were 14% (0.16 eV) off on average, mostly too small, which passes our bar of 25%. LAK's and HSE06's were 12% off. In amorphous InGaZnO₄, ZnGa₂O₄ and ZnAl₂O₄, seven separations of O 1s from a metal's line, less the same in that metal's own oxide, were 92% (0.23 eV) off in r²SCAN, which misses that bar, though the sources themselves scatter by 0.1 to 0.3 eV. The shifts of metal–metal bonds in GaSe and InSe had the right sign and were 33% too small, but are too few for a test. No shift at a vacancy or a hydride was checked.", "series": "XPS shifts: oxygen vacancies in amorphous In–Ga–Zn oxide (In:Ga:Zn = 1:1:2)", "cell": {"name": "cell 1, site 73", "atoms_with_no_defect": "In18 Ga18 Zn36 O90", "side_Å": 12.81, "film's_density_g/cm³": 5.67}, "charge": "+2", "metals_about_the_vacant_site_in_the_perfect_film": "In2Zn2", "atoms_within_4_Å_of_the_defect_or_described_below,_by_their_numbers_in_this_cell,_xyz_in_Å": "the vacant site: 0.00 0.00 0.00; Zn 56: -0.17 -0.96 1.88; In 11: -1.36 -0.94 -1.34; O 74: -1.79 -1.01 0.77; O 81: -0.59 0.84 2.33; In 16: 0.03 2.40 0.85; O 142: 1.36 -1.88 1.37; Zn 65: 2.53 -0.29 1.00; O 159: 2.13 1.67 1.13; O 133: -0.02 2.65 -1.28; O 156: -0.32 -0.12 -2.98; O 102: 0.04 -2.65 -1.80; Zn 52: -2.53 0.37 2.16; O 150: 3.30 -0.32 -0.77; Zn 55: 0.28 1.76 -2.92; O 103: -2.66 0.69 -2.06; O 83: -2.10 2.76 0.48; In 1: 1.21 -3.45 -0.13; Zn 61: 0.69 -1.69 -3.52; O 97: -2.95 -2.25 -1.50", "atoms": [{"line": "O 1s of atom 81", "is": "the most changed O within 4 Å", "neighbours_(and_how_many_O_each_metal_has)": "Zn at 1.90 Å (3 O), Zn at 1.98 Å (4 O), Zn at 2.00 Å (4 O), In at 2.24 Å (6 O)", "from_the_defect_Å": 2.55, "in_the_perfect_film": "Zn at 1.94 Å (4 O), Zn at 1.94 Å (4 O), Zn at 2.00 Å (4 O), In at 2.25 Å (5 O)", "moved_from_there_Å": 0.27, "initial-state_shift_in_r²SCAN_eV": 0.5, "of_which_the_change_from_the_perfect_film_eV": 0.66, "shift_with_the_hole_eV": {"r²SCAN": 0.3, "LAK": 0.31, "HSE06": 0.32}}, {"line": "Zn 2p of atom 56", "is": "the most changed metal within 4 Å", "neighbours": "O at 1.86, 1.90 and 1.96 Å; nearest metal Zn at 2.72 Å", "from_the_defect_Å": 2.11, "in_the_perfect_film": "O at 1.93, 1.94, 2.00 and 2.07 Å; nearest metal Zn at 2.78 Å", "moved_from_there_Å": 0.28, "initial-state_shift_in_r²SCAN_eV": 1.13, "of_which_the_change_from_the_perfect_film_eV": 0.88, "shift_with_the_hole_eV": {"r²SCAN": 0.95, "LAK": 0.95, "HSE06": 1.03}}], "other_atoms_within_4_Å": {"columns": "the atom (and its neighbours), its distance from the defect in Å, its initial-state shift in r²SCAN, and the change in that from the perfect film, in eV", "rows": ["In 11 (5 O) 2.13 0.64 0.38", "O 74 (InZn3, was Zn4) 2.20 0.68 0.59", "In 16 (6 O, was 5 O) 2.55 0.41 0.27", "O 142 (InZn3) 2.70 0.87 0.43", "Zn 65 (4 O) 2.74 0.38 0.36", "O 159 (InZn2) 2.93 -0.01 0.20", "O 133 (InZn3) 2.95 0.28 0.27", "O 156 (In2Zn2) 3.00 0.42 0.23", "O 102 (In2GaZn) 3.20 0.77 0.23", "Zn 52 (4 O) 3.34 0.37 0.44", "O 150 (GaZn2) 3.40 -0.16 0.12", "Zn 55 (4 O) 3.42 0.27 -0.02", "O 103 (In2Ga, was In2GaZn) 3.43 0.04 -0.15", "O 83 (InGaZn) 3.50 -0.21 -0.03", "In 1 (5 O, was 6 O) 3.66 0.28 0.29", "Zn 61 (4 O) 3.97 0.14 0.23", "O 97 (InGaZn2) 4.00 -0.10 -0.27"]}, "initial-state_shifts_in_r²SCAN_of_the_cell's_89_O": {"mean_change_from_the_perfect_film_of_the_11_within_4_Å_eV": 0.21, "greatest_eV": {"here": 0.87, "at_the_same_sites_in_the_perfect_film": 0.79}, "number_over_+0.8_eV": {"here": 1, "at_the_same_sites_in_the_perfect_film": 0}}, "rough_addition_to_the_shifts_beside_the_defect_if_it_were_alone,_with_no_background_or_free_carriers,_as_a_point_charge_in_the_film's_calculated_static_permittivity_eV": 0.46, "mean_seconds_for_one_hole_on_16_vCPUs,_with_the_last_two_starting_from_r²SCAN's_orbitals": {"the start in PBEsol": 267, "r²SCAN": 458, "LAK": 464, "HSE06": 2782}, "run_times": ["r²SCAN ground state, with core levels and field gradients, in VASP, 2 runs (161 to 162 atoms): 581 to 639 s each on 16 vCPUs (AMD EPYC).", "single points with a core hole in r²SCAN, then LAK, then HSE06, in VASP, 2 runs (161 atoms): 3,911 to 4,031 s each on 16 vCPUs (AMD EPYC).", "LAK ground state, with core levels and field gradients, in VASP (161 atoms): 704 s on 16 vCPUs (AMD EPYC).", "HSE06 ground state, with core levels and field gradients, in VASP (161 atoms): 2,934 s on 16 vCPUs (Intel Xeon)."]}